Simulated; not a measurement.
{"formula": "RuAsP", "space_group": "Pmn2_1", "property": "point defect", "of": {"defect": "interstitial H"}, "method": {"name": "r²SCAN supercell at one k-point, searched from several starting structures in PBEsol, corrected for its size, and set against HSE06's band edges", "program": "VASP 6.6.1, with our DFT code for the band edges and the permittivity, and pydefect 0.10.1 for the correction", "known_error": "Hydrogen's levels were 0.07 eV from measured ones on average in eight semiconductors; formation energies were 0.5 eV off for Schottky and Frenkel pairs, nearly all in halides, and a like calculation of neutral oxygen vacancies was 0.8 eV off."}, "notes": ["Charges from +1 to −1 were calculated, in a supercell of 48 atoms whose images lie 10.0 Å apart. There, at one mean-value k-point, away from Γ, VASP relaxed 14 defect structures with PBEsol, and then, with r²SCAN, the best at each charge that the defect held. A relaxation stops, often at its first step in the second functional, once it is predicted to gain under 4 meV more in the first or 8 meV in the second, and that gain is counted. One that runs out of steps may have up to 50 meV left. The size correction (after Kumagai and Oba) uses a static permittivity of 28 to 34 by axis.", "H₂ is taken as no richer than at 1000 K and 1 bar, and all else is at 0 K.", "Only its likeliest places were calculated, so a lower one may have been missed. Only the nearest neighbours are listed, so longer bonds may be left out."], "caution": "Some of these results are doubtful; see the notes after them.", "structure": {"cell": {"a": 2.946, "b": 6.063, "c": 5.273}, "sites": [["Ru", "2a", 0, 0.236, 0], ["As", "2a", 0, 0.6229, 0.1542], ["P", "2a", 0, 0.8838, 0.8204]], "relaxed_in": "r²SCAN", "starting_structure": "a calculated one from the Open Quantum Materials Database"}, "values": {"host_band_gap_eV": 1.0, "stable_charges": [1, 0], "further_charges_may_be_stable": true, "transition_levels": [{"charges": "+1/0", "above_valence_band_eV": null, "below_conduction_band_eV": null}], "formation_energy_with_fermi_level_at_valence_band_top_eV": {"+1": 0.82, "0": null}, "formation_energy_with_fermi_level_in_mid_gap_eV": 1.32, "growth_for_these_energies": {"favours_the_defect": "most", "chemical_potentials_from_elements_at_0_K_eV": {"H": -0.71}, "in_equilibrium_with": ["H₂ gas at 1000 K and 1 bar"]}}, "ground_state": {"method": "r²SCAN", "program": "our DFT code", "energy_above_hull_meV_per_atom": 6, "magnetic_order": "none"}, "notes_on_the_results": {"notes": ["Aligned by the mean electrostatic potential, HSE06's valence-band top lies 0.41 eV below r²SCAN's, and its conduction-band bottom 0.10 eV above r²SCAN's, whose gap is 0.49 eV with the supercell's settings. Unless it is said below, a deep level stays put while those edges move, so its depth changes by that edge's shift.", "The level (+1/0) isn't settled: at a charge of 0, not every starting structure settled in the search for a distortion that traps its electron. It isn't known whether the defect can turn negative.", "At a charge of +1, it has 1 Ru at 1.58 Å and 1 As at 1.89 Å.", "These further numbers aren't settled. With a calculated band mass of 0.73 free-electron masses, a hydrogen-like model would bind the electron at a charge of 0 by roughly 0.011 eV.", "These numbers aren't settled, and are only for information. With the Fermi level at the valence-band top, the formation energy came out at 1.80 eV or less at a charge of 0. A bound isn't a run's energy, but that of the next charge with a weakly bound carrier added.", "With the Fermi level at the valence-band top, the formation energy is 3.86 eV at a charge of −1. By these runs that charge is never stable, and in a larger cell the defect may not keep it.", "The remaining notes are on the crystal's structure and ground state.", "In r²SCAN, a gap as narrow as this crystal's is often half the real one, or less."]}, "run_times": {"this_property": ["Our DFT code, r²SCAN single point (6 atoms, 108 k-points): 7 s on 4 vCPUs (Intel Xeon).", "Our DFT code, HSE06 single point with band energies (6 atoms, 225 k-points, bands at 7 k-points): 1.9 min on 16 vCPUs (Intel Xeon).", "Our DFT code, r²SCAN single point with band energies (6 atoms, 250 k-points, bands at 4 k-points): 13 s on 4 vCPUs (Intel Xeon).", "Our DFT code, r²SCAN DFPT Γ-point phonons, permittivity and Born charges with their ground state (6 atoms, 240 k-points, further k-points of its own for the field's response): 24 s on 16 vCPUs (AMD EPYC).", "pydefect, finite-size charge corrections, 14 runs: 2 to 3 s each on 4 vCPUs (AMD EPYC), summing to 34 s.", "Its runs, timed or not, include those on the perfect crystal, and any on an element, but not those behind its hull of competing phases."]}}